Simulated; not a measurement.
{"formula": "Cs2ZnSn3Se8", "space_group": "P2_12_12_1", "property": "an insulator's band gap by Slater's half-occupation idea, a semilocal stand-in for GW", "method": {"name": "the DFT-1/2 method, starting from the crystal as relaxed in r²SCAN+rVV10", "program": "VASP 6.6.1; Quantum ESPRESSO 7.5 for the free atoms' tabulated potentials", "run_in": "PBEsol-1/2", "in_general": "Ferreira, Marques and Teles's method (2008) adds to PBEsol the change in an atom's potential on losing half an electron, cut off to give the widest gap. It is self-consistent, without spin–orbit coupling. Against Tran and Blaha's measured gaps (2017), ours average 0.3 eV too wide for 32 semiconductors (at worst 1.0), and too narrow for five wide-gap oxides (0.5), seven wide-gap halides (1.0), and copper(I) oxide and halides (0.9). Quantum ESPRESSO's atomic code gives that change in the potential, and VASP the levels. Our own scripts trim the change, add it to the PAW data, choose the shells and radii, and find the band edges.", "caveats": ["Its base functional and its rule for d shells were kept here partly because the alternatives overshot measured gaps further, and this crystal may have been among those compared."]}, "caution": "Some of these results are doubtful; see the notes after them.", "values": {"band_gap_in_PBEsol-1/2_in_eV": 1.87, "excess_of_the_least_direct_gap_over_the_band_gap_in_PBEsol-1/2_in_eV": 0}, "structure": {"cell": {"a": 7.833, "b": 12.569, "c": 18.417}, "sites": [["Cs", "4a", 0.2215, 0.1821, 0.1565], ["Cs", "4a", 0.2492, 0.1228, 0.5523], ["Zn", "4a", 0.0129, 1.0004, 0.3454], ["Sn", "4a", 0.002, 0.4875, 0.651], ["Sn", "4a", 0.224, 0.429, 0.9853], ["Sn", "4a", 0.2419, 0.4444, 0.3201], ["Se", "4a", 0.0085, 0.121, 0.9564], ["Se", "4a", 0.012, 0.1213, 0.7421], ["Se", "4a", 0.0341, 0.8904, 0.2342], ["Se", "4a", 0.0405, 0.8777, 0.4496], ["Se", "4a", 0.232, 0.622, 0.1564], ["Se", "4a", 0.2292, 0.3577, 0.8545], ["Se", "4a", 0.2397, 0.6273, 0.9516], ["Se", "4a", 0.2469, 0.1319, 0.3507]], "relaxed_in": "r²SCAN+rVV10", "starting_structure": "a measured one from the Crystallography Open Database"}, "notes_on_the_results": {"notes": ["Band gap in PBEsol-1/2, by VASP, on the structure that r²SCAN+rVV10 gave: 1.87 eV, direct, at Γ.", "In plain PBEsol, the valence top's projection on the atoms' orbitals is 89% Se p. Half an electron was taken from Se 4p.", "The radius was scanned on a coarser k-mesh, where plain PBEsol gives a gap of 1.10 eV. With Se 4p's potential cut off at 1.66, 1.94 and 2.27 Å, the gap is 1.70, 1.86 and 1.77 eV, so 1.98 Å was taken, at the peak of a curve through those.", "With the correction, the projection is 85% Se p at the valence top, and 42% Se p, 40% Sn s and 11% Se s at the conduction bottom. Both edges have much Se p in them. The correction lowers all of a shell's orbitals alike, so the method is unreliable for such a gap.", "Band gap in r²SCAN+rVV10 itself, by our DFT code in the ground state: 1.51 eV, direct, at Γ."], "on_the_method": {"caveats": ["With the correction, the projection is 85% Se p at the valence top, and 42% Se p, 40% Sn s and 11% Se s at the conduction bottom. Both edges have much Se p in them. The correction lowers all of a shell's orbitals alike, so the method is unreliable for such a gap."]}}, "run_times": {"this_calculation": ["VASP, PBEsol-1/2 ground state and band-edge search, with the coarser runs that choose the correction (56 atoms, 6 k-points): 3.5 h on 60 vCPUs (AMD EPYC)."]}}